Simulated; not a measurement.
{"material": "amorphous Sn₆₀Zn₂₇In₁₃ oxide", "family": "amorphous oxide semiconductors", "design": {"base": "Sn", "second": "In", "second_percent": 13, "third": "Zn", "third_percent": 27, "fourth": null, "fourth_percent": 0}, "nominal_atomic_percent": {"In": 4.88, "O": 62.48, "Sn": 22.51, "Zn": 10.13}, "method": "One cell of this glass, which learned potentials quenched from the melt and DFT then relaxed. One cell's values scatter about the glass's. Springs kept the hot anions from pairing. So fast a quench leaves more disorder than a real glass has, and the composition may really crystallise or unmix. VASP then calculated the cells in r²SCAN+rVV10 at one k-point, without spin. A cell counts as relaxed if no force is over 0.15 eV/Å. A learned potential proposes how the ions follow a strain or a field, and directions in which it slides are pinned. That can leave one cell's modulus a fifth too high. The moduli are Voigt's averages, an upper bound. Neighbours are counted within 1.32 times the cation's usual distance to its three nearest anions, and their means are over the cations. The mean bond length averages each kind of bond's median. The formation energy is from the elements' crystals and molecules, whose runs had their own cutoff and k-meshes, with no correction. The electrons' responses are plain r²SCAN's. ε∞ is from our DFT code, by perturbation theory on a 3×3×3 mesh, with the cells as VASP had relaxed them. The ions' part of κ is VASP's, with Born charges from a finite field at one k-point. The spectrum is VASP's, of independent electrons on a 3×3×3 mesh, with the empty bands raised by HSE06's shift. Tauc's line is fitted where α is 30,000 to 200,000 per cm, and no gap is given where it ends well below the cells' lowest transitions. The index is at 633 nm, from our DFT code's ε∞, with that spectrum's dispersion.", "check_against_measurements": {"summary": "Against measurements on dense films and bulk glasses of oxides and oxynitrides, this method's mean error, and its root-mean-square error in a change, were: density 1% low and 5% (45 cases); Young's modulus 18% low and 21% (29 cases); index 1% high and 3% (34 cases); dielectric constant κ 3% low and 37% (76 cases); Tauc gap 13% low and 23% (31 cases, and 1 with no value). Over amorphous materials of all sorts, they were 1% high and 2% for 50 bond lengths, and 1% high and 13% for 53 coordination numbers. No formation energy or thermal conductivity was compared. Those cases had ε∞ from VASP's finite field at one k-point, so the index and κ with our DFT code's ε∞ haven't been compared with measurements.", "properties": {"density": {"bar": "met", "least_change_taken_as_resolved": "12%"}, "Young's modulus": {"bar": "missed, with an error in a change of 21% (23% among films), against a bar of 11% and 64% for predicting no change", "least_change_taken_as_resolved": "26%"}, "refractive index": {"bar": "missed, with an error in a change of 4.1% among films, against a bar of 3.5% and 19% for predicting no change", "least_change_taken_as_resolved": "7%"}, "dielectric constant κ": {"bar": "missed, with an error in a change of 37% (45% among films), against a bar of 15% and 90% for predicting no change", "least_change_taken_as_resolved": "57%"}, "mean bond length": {"bar": "missed, with an error in a change of 2.7% among films, against a bar of 2% and 22% for predicting no change", "least_change_taken_as_resolved": "4%"}, "mean coordination number": {"bar": "missed, with an error in a change of 13% (15% among films), against a bar of 10% and 69% for predicting no change", "least_change_taken_as_resolved": "17%"}}}, "atoms_in_the_cell": {"In": 4, "O": 60, "Sn": 22, "Zn": 10}, "density_g_per_cm3": 6.428, "youngs_modulus_gpa": 131.358, "mean_coordination": 5.417, "mean_bond_length_angstrom": 2.063, "formation_energy_ev_per_atom": -1.729, "static_dielectric_constant": 15.216, "refractive_index": 2.139, "tauc_gap_ev": 2.008, "bulk_modulus_gpa": 125.759, "shear_modulus_gpa": 49.535, "electronic_dielectric_constant": 4.318, "hse06_gap_between_levels_at_gamma_ev": 1.886, "failures": [], "structure_from_the_learned_potential": {"cubic_cell_side_angstrom": 10.675, "positions_angstrom": {"In": [[10.437, 5.711, 5.836], [0.834, 9.917, 2.528], [9.374, 5.898, 9.466], [6.082, 5.109, 7.974]], "O": [[8.984, 1.397, 9.08], [1.944, 3.969, 2.273], [2.817, 2.284, 7.031], [7.546, 6.648, 1.197], [3.228, 5.253, 4.356], [7.699, 2.11, 3.764], [9.872, 3.916, 9.843], [2.769, 7.756, 9.779], [6.775, 4.975, 6.009], [1.819, 1.072, 2.493], [4.606, 9.529, 4.143], [6.552, 1.216, 0.349], [9.316, 0.073, 0.459], [5.405, 7.061, 3.528], [0.655, 10.393, 8.091], [1.465, 5.462, 6.994], [5.211, 5.771, 9.805], [4.894, 7.577, 0.974], [0.267, 2.39, 7.939], [0.747, 3.912, 5.098], [3.98, 10.118, 1.437], [8.299, 9.406, 8.316], [2.863, 2.574, 4.467], [0.062, 7.456, 9.168], [3.479, 0.341, 9.302], [2.412, 7.072, 1.683], [7.252, 3.64, 8.964], [10.251, 2.991, 2.062], [7.698, 9.967, 5.501], [9.305, 5.071, 7.422], [6.143, 7.879, 6.08], [0.074, 6.35, 3.86], [8.248, 2.37, 6.369], [9.656, 10.248, 3.403], [2.248, 10.647, 5.544], [4.473, 4.998, 1.66], [1.367, 2.1, 10.54], [10.39, 5.758, 0.883], [6.839, 9.941, 2.74], [5.59, 4.163, 3.811], [1.291, 10.11, 0.327], [8.294, 7.915, 3.533], [4.677, 3.114, 8.961], [2.608, 8.091, 7.164], [2.083, 8.668, 3.625], [4.524, 10.315, 6.873], [6.907, 3.862, 1.261], [2.046, 5.083, 10.129], [7.529, 6.607, 8.897], [8.16, 5.055, 3.267], [4.26, 5.092, 6.856], [10.559, 8.081, 6.093], [7.311, 9.135, 0.237], [0.026, 1.334, 4.973], [6.394, 0.581, 8.293], [5.482, 8.618, 8.816], [4.119, 2.431, 0.944], [10.183, 8.264, 1.613], [5.298, 1.97, 5.959], [4.853, 1.572, 3.293]], "Sn": [[3.546, 6.131, 0.223], [6.493, 8.684, 4.284], [6.799, 3.175, 5.184], [5.922, 3.044, 10.474], [8.544, 9.463, 1.857], [0.7, 3.973, 0.525], [6.333, 5.496, 2.39], [3.565, 9.145, 8.485], [9.35, 6.45, 2.436], [1.111, 1.192, 6.664], [6.584, 9.469, 7.232], [9.056, 3.151, 8.045], [7.679, 0.097, 9.784], [4.584, 1.499, 7.864], [3.823, 8.409, 2.536], [2.843, 0.87, 0.616], [4.0, 0.714, 4.874], [3.924, 3.404, 2.849], [0.09, 0.774, 9.753], [2.654, 4.18, 6.041], [0.888, 2.596, 3.573], [6.402, 7.45, 10.292]], "Zn": [[8.385, 3.193, 2.344], [1.836, 5.91, 3.208], [5.043, 5.907, 5.242], [1.794, 6.643, 8.378], [1.831, 8.678, 5.559], [0.965, 7.971, 0.188], [5.637, 0.513, 1.921], [9.42, 8.884, 4.851], [10.097, 8.782, 7.874], [8.76, 0.979, 4.917]]}}, "structure_relaxed_by_dft": {"cubic_cell_side_angstrom": 10.657, "positions_angstrom": {"In": [[10.406, 5.702, 5.825], [0.836, 9.902, 2.535], [9.349, 5.881, 9.461], [6.087, 5.114, 7.947]], "O": [[8.988, 1.367, 9.027], [1.944, 3.964, 2.269], [2.818, 2.272, 7.015], [7.535, 6.633, 1.193], [3.22, 5.288, 4.371], [7.671, 2.098, 3.743], [9.834, 3.89, 9.849], [2.772, 7.735, 9.757], [6.772, 4.985, 5.98], [1.832, 1.07, 2.505], [4.601, 9.509, 4.139], [6.538, 1.232, 0.33], [9.293, 0.117, 0.487], [5.395, 7.054, 3.508], [0.679, 10.368, 8.094], [1.449, 5.44, 6.988], [5.22, 5.734, 9.804], [4.89, 7.572, 0.968], [0.285, 2.414, 7.918], [0.736, 3.917, 5.079], [3.975, 10.098, 1.432], [8.285, 9.387, 8.297], [2.861, 2.587, 4.465], [0.058, 7.433, 9.168], [3.469, 0.338, 9.285], [2.402, 7.062, 1.67], [7.239, 3.628, 8.935], [10.233, 2.971, 2.053], [7.673, 9.947, 5.493], [9.287, 5.068, 7.418], [6.126, 7.844, 6.068], [0.066, 6.347, 3.857], [8.238, 2.376, 6.348], [9.638, 10.235, 3.408], [2.232, 10.62, 5.528], [4.462, 4.993, 1.658], [1.363, 2.093, 10.525], [10.385, 5.752, 0.891], [6.816, 9.921, 2.723], [5.568, 4.144, 3.798], [1.286, 10.086, 0.334], [8.274, 7.898, 3.538], [4.656, 3.117, 8.936], [2.619, 8.045, 7.136], [2.084, 8.642, 3.615], [4.512, 10.288, 6.85], [6.902, 3.867, 1.25], [2.044, 5.062, 10.108], [7.517, 6.611, 8.866], [8.148, 5.038, 3.269], [4.257, 5.085, 6.861], [10.539, 8.057, 6.091], [7.322, 9.117, 0.223], [0.021, 1.336, 4.968], [6.383, 0.581, 8.27], [5.462, 8.595, 8.799], [4.114, 2.432, 0.935], [10.159, 8.25, 1.617], [5.291, 1.969, 5.945], [4.823, 1.557, 3.28]], "Sn": [[3.543, 6.116, 0.219], [6.482, 8.667, 4.273], [6.784, 3.177, 5.17], [5.904, 3.066, 10.444], [8.53, 9.456, 1.856], [0.7, 3.962, 0.525], [6.32, 5.482, 2.393], [3.543, 9.127, 8.458], [9.329, 6.443, 2.434], [1.108, 1.189, 6.66], [6.566, 9.442, 7.221], [9.05, 3.142, 8.028], [7.665, 0.107, 9.759], [4.577, 1.498, 7.849], [3.824, 8.395, 2.526], [2.841, 0.869, 0.615], [3.986, 0.709, 4.871], [3.913, 3.393, 2.837], [0.093, 0.756, 9.756], [2.654, 4.183, 6.032], [0.882, 2.595, 3.57], [6.394, 7.439, 10.274]], "Zn": [[8.369, 3.171, 2.324], [1.832, 5.922, 3.212], [5.029, 5.94, 5.256], [1.788, 6.612, 8.373], [1.825, 8.645, 5.545], [0.964, 7.932, 0.206], [5.642, 0.536, 1.909], [9.407, 8.869, 4.857], [10.085, 8.755, 7.874], [8.74, 0.977, 4.897]]}}, "run_times": ["r²SCAN response to a field in our DFT code, 4 runs (96 to 101 atoms): 26 to 34 s each on one H100."]}